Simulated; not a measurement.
{"formula": "SrPbSiS4", "space_group": "P2_1/m", "property": "effective masses", "method": {"name": "r²SCAN+rVV10 without spin–orbit coupling or phonons, as the bare bands' conductivity masses, averaged over each edge's carriers at 300 K", "program": "The DFT code and BoltzTraP2 26.3.1", "known_error": "Without spin–orbit coupling, masses in compounds of Tl, Pb, Bi, Po or At can be far off, and in our tests on two lead chalcogenides were about four times the measured ones or more."}, "notes": ["A carrier's mass is the harmonic mean over directions.", "The distance to the next band is the least at one k-point, among the states within 0.1 eV of the edge.", "Spin–orbit coupling on its heavy atoms can change the masses markedly.", "Coordinates of k are in the reciprocal axes of the conventional cell.", "The remaining notes are on the crystal's structure and ground state.", "The gap in r²SCAN+rVV10 is typically 20 to 30% too narrow, by our tests.", "With spin–orbit coupling a gap in r²SCAN+rVV10 is usually too narrow, so it needn't be nearer the real one than the gap without."], "values": {"electron_mass_mₑ": 0.5, "electron_masses_by_direction_mₑ": {"at 6° from a": 0.29, "along b": 0.64, "at 6° from the normal to the ab plane": 1.1}, "electron_density_of_states_mass_mₑ": 0.79, "effective_density_of_conduction_states_at_300_K_per_cm3": 1.8e+19, "conduction_bottom_at": "zone-boundary point k = (0.5, 0, −0.5)", "distance_to_the_next_conduction_band_eV": 0.16, "hole_mass_mₑ": 1.6, "hole_masses_by_direction_mₑ": {"normal to the ab plane": 0.94, "along b": 1.7, "along a": 4.7}, "hole_density_of_states_mass_mₑ": 4.1, "effective_density_of_valence_states_at_300_K_per_cm3": 2.1e+20, "valence_top_at": "near k = (0.16, 0.3, −0.53)", "distance_to_the_next_valence_band_eV": 0.0}, "structure": {"cell": {"a": 6.56, "b": 6.599, "c": 8.217, "beta": 108.64}, "sites": [["Sr", "2e", 0.2201, 0.25, 0.4287], ["Pb", "2e", 0.2752, 0.25, 0.9567], ["Si", "2e", 0.716, 0.25, 0.7953], ["S", "2e", 0.8937, 0.25, 0.0621], ["S", "2e", 0.9172, 0.25, 0.6365], ["S", "4f", 0.4932, 0.4984, 0.266]], "relaxed_in": "r²SCAN+rVV10", "starting_structure": "a calculated one, made by putting other elements into a structure from the Materials Project or the Crystallography Open Database and relaxing it with the learned potential PET-OMat"}, "ground_state": {"method": "r²SCAN+rVV10", "program": "dft", "energy_above_hull_meV_per_atom": 4, "magnetic_order": "none"}, "run_times": {"this_property": ["r²SCAN+rVV10 single point with band energies, 6 runs (14 atoms, 30 k-points): from 9 s (bands at 53 k-points) to 28 s (bands at 279 k-points) on 16 vCPUs (Intel Xeon), summing to 1.9 min.", "r²SCAN+rVV10 single point with band energies (14 atoms, 30 k-points, bands at 1 k-point): 11 s on 4 vCPUs (Intel Xeon).", "BoltzTraP2, band interpolation and Boltzmann transport (14 atoms, 6 bands, 800 irreducible k-points): 25 s on 4 vCPUs (AMD EPYC).", "Together these used 33 vCPU-minutes."]}}